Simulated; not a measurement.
{"formula": "ThH2Cl2", "space_group": "R-3m", "property": "effective masses", "method": {"name": "r²SCAN+rVV10 without spin–orbit coupling or phonons, as the bare bands' conductivity masses, averaged over each edge's carriers at 300 K", "program": "The DFT code and BoltzTraP2 26.3.1", "known_error": "We have no test on the bands of thorium, whose masses depend strongly on the functional."}, "notes": ["A carrier's mass is the harmonic mean over directions.", "The distance to the next band is the least at one k-point, among the states within 0.1 eV of the edge.", "Values are capped at 50 mₑ. A heavier mass is only rough, and the interpolation's noise can make it far too light.", "In reality an actinide's 5f bands are much changed by spin–orbit coupling and by correlation, which are left out, so the figures for any edge that is made of them are only a rough guide.", "Coordinates of k are in the reciprocal axes of the conventional cell.", "The remaining notes are on the crystal's structure and ground state.", "The gap in r²SCAN+rVV10 is typically 20 to 30% too narrow, by our tests.", "With spin–orbit coupling a gap in r²SCAN+rVV10 is usually too narrow, so it needn't be nearer the real one than the gap without."], "structure": {"cell": {"a": 3.799, "c": 22.955}, "sites": [["Th", "3a", 0, 0, 0], ["H", "6c", 0, 0, 0.3122], ["Cl", "6c", 0, 0, 0.4223]], "relaxed_in": "r²SCAN+rVV10", "starting_structure": "a calculated one from the Alexandria database"}, "values": {"electron_mass_mₑ": 2.1, "electron_masses_by_direction_mₑ": {"in the ab plane": 1.4, "along c": "over 50"}, "electron_density_of_states_mass_mₑ": 5.4, "effective_density_of_conduction_states_at_300_K_per_cm3": 3.2e+20, "conduction_bottom_at": "zone-boundary point k = (0, 0, 1.5)", "distance_to_the_next_conduction_band_eV": 0.0, "hole_mass_mₑ": 1.2, "hole_masses_by_direction_mₑ": {"in the ab plane": 0.85, "along c": 8.7}, "hole_density_of_states_mass_mₑ": 3.7, "effective_density_of_valence_states_at_300_K_per_cm3": 1.8e+20, "valence_top_at": "zone-boundary point k = (0, 0.5, 1)", "distance_to_the_next_valence_band_eV": 1.29}, "ground_state": {"method": "r²SCAN+rVV10", "program": "dft", "energy_above_hull_meV_per_atom": 19, "magnetic_order": "none"}, "notes_on_the_results": {"notes": ["Electrons, whose edge lies at the zone-boundary point k = (0, 0, 1.5): 1.43 mₑ in the ab plane and 75 along c, with a harmonic mean of 2.12. Their density-of-states mass, with all bands and valleys, is 5.41 mₑ. Two bands meet at the edge, to within 5 meV."]}, "run_times": {"this_property": ["r²SCAN+rVV10 single point with band energies, 5 runs (5 atoms, 100 k-points): from 5 s (bands at 66 k-points) to 13 s (bands at 320 k-points) on 4 vCPUs (Intel Xeon), summing to 52 s.", "BoltzTraP2, band interpolation and Boltzmann transport (5 atoms, 3 bands, 561 irreducible k-points): 6 s on 4 vCPUs (AMD EPYC).", "Together these used 3.9 vCPU-minutes."]}}